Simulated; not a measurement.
{"formula": "CaLa2PdO6", "space_group": "P2_1/c", "property": "orbital make-up of the electronic states", "method": {"name": "r²SCAN, with Löwdin's projections of the states", "program": "our DFT code", "known_error": "In our tests on 61 crystals, our DFT code and VASP agreed within 0.05 eV on a centre and 1 point on a share nine times in ten, but another choice of orbitals often changes a share by 10 to 60% of itself, and typically moves a centre by 0.1 eV, or by 0.3 for an early metal's d and 0.7 for a metal's p."}, "notes": ["Our DFT code projects the states on free atoms' orbitals, made orthogonal by Löwdin's method, and our own script averages over energy, so counts and shares are approximate.", "A shell's centre is the mean energy of the middle 80% of its filled states, over all its element's atoms, and its marks are the means around their 10% and 90% points. Its count includes its share of the bonds, so a formally empty shell has one too.", "What a shell has below the lowest energy that is counted, as in the 2s bands of N, O and F, is left out, so its count can be short.", "Energies are from the valence-band top, and states are counted down to −12 eV. A shell may have gaps between its marks, so its centre is a mean and needn't be a level. Weight in a distant band can pull a mark far out, and the centre too.", "The shares of the highest filled and the lowest empty state are means over any states that are degenerate with them. Those within 0.3 eV can differ, since a flatter band nearby can outweigh that state.", "The rest of the states lies in shells that aren't named, such as most elements' outer s, or in no orbital, as between the atoms. Most metals' empty p shells aren't projected on, so their neighbours' counts and shares take in part of that weight.", "The empty d shell of Ca is projected on for the shares, and not for the counts.", "The d shells of Ca and La are wide enough to take in part of the neighbours' states, so their weight in the filled states can be too high.", "The f shell of La is empty in the free atom, so its count is mixed in from other states, and its weight in the filled states depends much on the projection.", "The remaining notes are on the crystal's structure and ground state.", "In our tests on compounds of Rh, Ir, Pd, Pt or Au with oxygen or a halogen, the gap in r²SCAN was typically 30 to 50% narrower than HSE06's, which may itself be too wide."], "values": {"filled_shells": {"La 5d": {"electrons_per_atom": 1.2, "centre_eV": -2.47, "lower_mark_eV": -4.5, "upper_mark_eV": -0.8}, "La 4f": {"electrons_per_atom": 0.2, "centre_eV": -1.61, "lower_mark_eV": -3.6, "upper_mark_eV": -0.4}, "Pd 4d": {"electrons_per_atom": 7.8, "centre_eV": -3.46, "lower_mark_eV": -5.0, "upper_mark_eV": -0.3}, "O 2p": {"electrons_per_atom": 4.9, "centre_eV": -2.06, "lower_mark_eV": -4.5, "upper_mark_eV": -0.5}}, "shares_within_0.3_eV_of_the_valence_band_top_percent": {"O 2p": 60, "Pd 4d": 32, "La 5d": 3, "La 4f": 1, "Ca 3d": 1, "the rest": 3}, "shares_within_0.3_eV_of_the_conduction_band_bottom_percent": {"O 2p": 41, "Pd 4d": 40, "La 5d": 4, "Ca 3d": 4, "La 4f": 2, "the rest": 8}, "shares_of_the_highest_filled_state_percent": {"O 2p": 62, "Pd 4d": 31, "La 5d": 3, "La 4f": 1, "Ca 3d": 1, "the rest": 3}, "shares_of_the_lowest_empty_state_percent": {"Pd 4d": 41, "O 2p": 38, "La 5d": 6, "Ca 3d": 4, "La 4f": 2, "the rest": 10}}, "structure": {"cell": {"a": 5.682, "b": 5.908, "c": 9.891, "beta": 124.59}, "sites": [["Ca", "2a", 0, 0, 0], ["La", "4e", 0.2649, 0.0557, 0.749], ["Pd", "2d", 0.5, 0, 0.5], ["O", "4e", 0.1607, 0.0402, 0.267], ["O", "4e", 0.266, 0.6869, 0.0522], ["O", "4e", 0.3789, 0.2171, 0.06]], "relaxed_in": "r²SCAN", "starting_structure": "a calculated one from the Alexandria database"}, "ground_state": {"method": "r²SCAN", "program": "our DFT code", "energy_above_hull_meV_per_atom": 0, "magnetic_order": "none"}, "run_times": {"this_property": ["Our DFT code, r²SCAN single point with density of states, 2 runs (20 atoms, 75 k-points, 700-point k-mesh for the density of states): 63 to 64 s each on 16 vCPUs (AMD EPYC).", "Of these, the runs added for the analysis of the shells used 17 vCPU-minutes.", "Of these, the runs added for the analysis of the band edges used 17 vCPU-minutes."]}}